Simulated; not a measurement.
{"formula": "Mn2AtCl3", "space_group": "P-3m1", "property": "Bader charges", "method": {"name": "r²SCAN+U+rVV10 (U = 1.7 eV on Mn), with Bader's analysis of the density", "program": "our DFT code", "known_error": "In our tests on over 100 crystals, our DFT code's and VASP's mean charges of an element differed by 0.01 e in the median, and by about 0.3 e at most, in perchlorates, where our DFT code's match a calculation with all the electrons."}, "notes": ["Sites are numbered by element in the order of the structure's list, and are given only where an element's atoms differ by 0.05 e or more.", "A Bader charge is not an oxidation state: in a salt it's usually smaller, and in an alloy it also counts how the atoms share the space.", "Our own script averages the atoms' charges, and gives any maximum of the density on a bond between two like atoms of a non-metal or metalloid to those atoms.", "The values leave out spin–orbit coupling.", "The remaining notes are on the crystal's structure and ground state.", "Nearly all the compounds of At from which the hull is built are copies of like elements' compounds, so a missing competing phase is likelier than usual.", "Spin–orbit coupling, left out unless a result names it, is strong in At. In our r²SCAN tests it raised four astatides' formation energies by 0.2 eV per At atom, lowered KAtF₄'s by as much, and narrowed the astatides' gaps by up to 0.9 eV.", "In our tests on five chlorides and bromides, the gap in r²SCAN with a U was up to 1.5 eV too narrow.", "With spin–orbit coupling a gap in r²SCAN+U+rVV10 is usually too narrow, so it needn't be nearer the real one than the gap without.", "r²SCAN+U+rVV10 can choose the wrong magnetic order, or give one to a crystal that really has none."], "caution": "The crystal's structure or ground state is in some doubt; see the notes after the results.", "values": {"mean_charges_e": {"Mn": 1.37, "At": -0.49, "Cl": -0.75}, "charges_of_unlike_sites_e": {"Mn1": 1.46, "Mn2": 1.34}, "mean_basin_volumes_Å3": {"Mn": 12.1, "At": 47.1, "Cl": 29.8}}, "structure": {"cell": {"a": 7.618, "c": 6.492}, "sites": [["Mn", "1a", 0, 0, 0], ["Mn", "3e", 0.5, 0, 0], ["At", "2d", "1/3", "2/3", 0.3034], ["Cl", "6i", 0.167, 0.833, 0.7957]], "relaxed_in": "r²SCAN+U+rVV10 (U = 1.7 eV on Mn)", "starting_structure": "a guess, made by putting other elements into another crystal's structure, with its cell estimated from like compounds, by learned potentials and a fit to DFT's volumes"}, "ground_state": {"method": "r²SCAN+U+rVV10", "program": "our DFT code", "energy_above_hull_meV_per_atom": 0, "magnetic_order": "antiferromagnetic"}, "notes_on_the_results": {"notes": ["The remaining notes are on the crystal's structure and ground state.", "The ground state's band edges weren't searched for again with spin–orbit coupling, so its gap with that may be too wide."]}, "run_times": {"this_property": ["Our DFT code, r²SCAN+U+rVV10 single point with Bader charges (24 atoms, 75 k-points, spin-polarised): 58 s on 16 vCPUs (Intel Xeon)."]}}